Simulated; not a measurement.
{"formula": "V2O3F", "space_group": "Amm2", "property": "magnetocrystalline anisotropy and orbital moments", "method": {"name": "r²SCAN with spin–orbit coupling, by second variation with a local stand-in for r²SCAN's exchange–correlation kernel in the spins' response", "program": "dft", "known_error": "On insulators with first-row d³ or high-spin d⁵ ions in our tests, it missed the measured anisotropy by up to 0.35 meV per magnetic atom."}, "notes": ["The finest k-mesh has 5,488 points, with 47 empty bands and a smearing of 0.1 eV.", "An element's sites are numbered as they come in the structure.", "The remaining notes are on the crystal's structure and ground state.", "In our tests on oxides, the gap in r²SCAN with a U missed measured ones by 0.5 eV on average, and was about as often too wide as too narrow.", "r²SCAN+U can choose the wrong magnetic order, or give one to a crystal that really has none."], "caution": "Some of these results are doubtful; see the notes after them.", "values": {"anisotropy_constant_MJ_per_m3": null}, "structure": {"cell": {"a": 2.985, "b": 6.293, "c": 6.684}, "sites": [["V", "2a", 0, 0, 0], ["V", "2b", 0.5, 0, 0.4554], ["O", "2a", 0, 0, 0.2629], ["O", "4e", 0.5, 0.1942, 0.9601], ["F", "2a", 0, 0, 0.6618]], "relaxed_in": "r²SCAN+U (U = 1 eV on V)", "starting_structure": "a calculated one from the Alexandria database"}, "ground_state": {"method": "r²SCAN+U", "program": "dft", "energy_above_hull_meV_per_atom": 5, "magnetic_order": "ferromagnetic"}, "notes_on_the_results": {"notes": ["None of the figures below is given as a value, since r²SCAN loses the gap that the crystal has in its ground state.", "Spin–orbit coupling is added to the collinear state by second variation. In r²SCAN the spin moments within atomic spheres are V1 0.96, V2 1.42, O1 −0.08, O2 −0.07 μB. This calculation leaves out the U, so its moments and gap differ from the ground state's. The net spin moment gives μ₀M = 0.56 T.", "The easiest direction comes out as a. Spins along b cost 0.0030 meV per magnetic atom more, and along c, the hardest, 0.0580. The barrier between the first two is K = 0.0155 MJ/m³, to within about 0.0067 from the k-points and their smearing.", "Orbital moments within atomic spheres, in second variation, with the spins along a and then along b, and positive where parallel to the atom's spin: V1 −0.021 and −0.019; V2 −0.029 and −0.039 μB.", "The remaining notes are on the crystal's structure and ground state.", "The crystal lies 5 meV per atom above another structure of this formula, one from the Materials Project in space group Imma."]}, "run_times": {"this_property": ["r²SCAN single point with force-theorem magnetic anisotropy, 2 runs (6 atoms, spin-polarised): 36 s (216 k-points) and 91 s (686 k-points) on 4 vCPUs (Intel Xeon).", "r²SCAN single point with force-theorem magnetic anisotropy (6 atoms, 686 k-points, 5,488-point k-mesh for the non-self-consistent bands, spin-polarised): 99 s on 16 vCPUs (AMD EPYC).", "pymatgen, Ewald sums of magnetic dipoles: 1 s on 4 vCPUs (AMD EPYC).", "Together these used 35 vCPU-minutes."]}}